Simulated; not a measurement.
{"formula": "CsNaHfS3", "space_group": "Cmcm", "property": "band gap", "method": {"name": "HSE06, without phonons or spin–orbit coupling, but for the values that name the coupling", "program": "dft", "known_error": "In our tests on 150 semiconductors to which it gave 1 to 4 eV, HSE06 missed the measured gap by 0.3 eV on average, and was up to about 1 eV too narrow in ionic ones."}, "notes": ["The change that spin–orbit coupling makes to the gap is from HSE06 made self-consistent with it.", "Coordinates of k are in the reciprocal axes of the conventional cell."], "values": {"band_gap_eV": 2.93, "gap_type": "indirect", "valence_top_at": "zone-boundary point k = (0, 1, 0)", "conduction_bottom_at": "Γ", "least_direct_gap_eV": 2.98, "least_direct_gap_at": "zone-boundary point k = (0, 1, 0)", "band_gap_with_spin_orbit_eV": 2.93, "least_direct_gap_with_spin_orbit_eV": 2.98}, "structure": {"cell": {"a": 7.272, "b": 13.279, "c": 6.972}, "sites": [["Cs", "4c", 0, 0.2364, 0.25], ["Na", "4c", 0, 0.9291, 0.25], ["Hf", "4c", 0, 0.552, 0.25], ["S", "4c", 0, 0.7265, 0.25], ["S", "8e", 0.2689, 0, 0]], "relaxed_in": "r²SCAN+rVV10", "starting_structure": "a calculated one, made by putting other elements into a structure from the Materials Project or the Crystallography Open Database and relaxing it with the learned potential PET-OMat"}, "ground_state": {"method": "r²SCAN+rVV10", "program": "dft", "energy_above_hull_meV_per_atom": 40, "band_gap_eV": 2.32, "band_gap_with_spin_orbit_eV": 2.32, "magnetic_order": "none"}, "run_times": {"this_property": ["HSE06 single point with band energies, 2 runs (12 atoms): 11 s (36 k-points, bands at 5 k-points) and 13 s (3×3×3 k-mesh, bands at 1 k-point) on 16 vCPUs.", "HSE06+SOC single point with band energies (12 atoms, 3×3×3 k-mesh, bands at 1 k-point): 47 s on 32 vCPUs (AMD EPYC).", "Together these used 31 vCPU-minutes."]}}